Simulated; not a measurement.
{"formula": "Ba3Pd2Ga9", "space_group": "Immm", "property": "electric field gradients and quadrupole couplings", "method": {"name": "r²SCAN", "program": "our DFT code", "known_error": "In our tests on 74 crystals, 83 quadrupole couplings of various elements lay typically 10% from the measured ones, and within 25% four times in five, though small ones can be far off."}, "notes": ["The gradients are for atoms at rest. Vzz is the tensor's principal value of largest size. A coupling is the size of eQVzz/h, for the isotope's tabulated quadrupole moment Q (Stone, IAEA, INDC(NDS)-0833, 2021). A site's number counts its element's sites in the structure's order.", "The gradient at Pd is what is left of large parts that cancel. In our repeats of gradients over 0.3 × 10²¹ V/m² that passed our other checks, our DFT code's and VASP's sizes differed by over a quarter at 3 of 36 sites of Pd and 12 of 55 of Pt."], "caution": "Some of these results are doubtful; see the notes after them.", "values": {"sites": {"Ba1": {"Vzz_1e21_V_per_m2": -11.2, "asymmetry": 0.8, "isotope": "137Ba", "quadrupole_coupling_size_MHz": 63.9, "highest_NQR_line_MHz": 35.2}, "Ba2": {"Vzz_1e21_V_per_m2": 10.0, "asymmetry": 0.21, "isotope": "137Ba", "quadrupole_coupling_size_MHz": 57.1, "highest_NQR_line_MHz": 28.7}, "Pd": {"Vzz_1e21_V_per_m2": 4.96, "asymmetry": 0.17, "isotope": "105Pd", "quadrupole_coupling_size_MHz": 79.2, "highest_NQR_line_MHz": 23.6}, "Ga1": {"Vzz_1e21_V_per_m2": -9.65, "asymmetry": 0.78, "Vzz_axis": "along c", "isotope": "69Ga", "quadrupole_coupling_size_MHz": 39.9, "highest_NQR_line_MHz": 21.9}, "Ga2": {"Vzz_1e21_V_per_m2": -5.4, "asymmetry": 0.59, "Vzz_axis": "along a", "isotope": "69Ga", "quadrupole_coupling_size_MHz": 22.3, "highest_NQR_line_MHz": 11.8}, "Ga3": {"Vzz_1e21_V_per_m2": -7.43, "asymmetry": 0.18, "Vzz_axis": "towards a neighbouring Pd", "isotope": "69Ga", "quadrupole_coupling_size_MHz": 30.7, "highest_NQR_line_MHz": 15.4}}}, "structure": {"cell": {"a": 4.379, "b": 11.536, "c": 12.682}, "sites": [["Ba", "2a", 0, 0, 0], ["Ba", "4i", 0, 0, 0.298], ["Pd", "4h", 0, 0.2203, 0.5], ["Ga", "2d", 0.5, 0, 0.5], ["Ga", "8l", 0, 0.2959, 0.1125], ["Ga", "8l", 0, 0.3203, 0.3221]], "relaxed_in": "r²SCAN", "starting_structure": "a calculated one from the Alexandria database"}, "ground_state": {"method": "r²SCAN", "program": "our DFT code", "energy_above_hull_meV_per_atom": 74, "magnetic_order": "none"}, "notes_on_the_results": {"notes": ["By Löwdin's projections, Ga1's p orbital along the axis of Vzz holds 0.76 electrons, and the two across it 0.59 each on average; Ga2's p orbital along the axis of Vzz holds 0.79 electrons, and the two across it 0.69 each on average; Ga3's p orbital along the axis of Vzz holds 0.75 electrons, and the two across it 0.63 each on average. These counts move charge from anions to cations, so they compare only between sites with like neighbours, and to about 0.03 electron. In our tests an imbalance of under 0.2 electron followed the gradient poorly.", "At Ba1, Ba2 and Pd, a coarser mesh of k-points may change the gradient by up to a quarter, or by 0.04 × 10²¹ V/m² where it is small."]}, "run_times": {"this_property": ["Our DFT code, r²SCAN single point with electric field gradients, 2 runs (14 atoms): 15 s (640 k-points) and 31 s (288 k-points) on 16 vCPUs.", "Our DFT code, r²SCAN single point (14 atoms, 288 k-points): 31 s on 16 vCPUs (Intel Xeon).", "Together these used 21 vCPU-minutes."]}}